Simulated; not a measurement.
{"formula": "K2Ca2BiP", "space_group": "P4mm", "property": "relaxed structure and formation energy", "method": {"name": "r²SCAN+rVV10", "program": "dft"}, "notes": ["A learned potential took the relaxation's first steps, and DFT finished it. No distortion of lower symmetry was looked for, except any that an order of spins or orbitals brings, so the crystal may be unstable against one.", "The values with spin–orbit coupling rest on a further run, with no atom moved. All the others leave it out.", "The hull is built from a list of measured and predicted phases of these elements, in the same method. Most of those were relaxed by a learned potential and then loosely by DFT, which in a few left the potential's cell as it was.", "Without spin–orbit coupling, which lowers free atoms of Tl, Pb, Bi and Po, the cohesive energy is too high.", "A label such as K1 counts that element's sites, in the structure's order.", "The formation energy is relative to bcc K, fcc Ca, rhombohedral Bi and black P (measured enthalpies usually start from red P or else from white P, which lies higher).", "Our list of phases has no other structure of this formula, so none was compared.", "Without spin–orbit coupling, the gap in r²SCAN+rVV10 of a compound of Pb, Bi or Po can be far wider than the real one, as it is in PbTe and Bi₂Te₃.", "With spin–orbit coupling a gap in r²SCAN+rVV10 is usually too narrow, so it needn't be nearer the real one than the gap without."], "structure": {"cell": {"a": 5.155, "c": 7.962}, "sites": [["K", "1a", 0, 0, 0], ["K", "1b", 0.5, 0.5, 0.256], ["Ca", "2c", 0.5, 0, 0.6556], ["Bi", "1a", 0, 0, 0.4255], ["P", "1b", 0.5, 0.5, 0.8239]], "relaxed_in": "r²SCAN+rVV10", "before_relaxation": {"source": "a calculated one from the Open Quantum Materials Database", "space_group": "P4mm", "cell": {"a": 5.174, "c": 8.086}, "sites": [["K", "1a", 0, 0, 0], ["K", "1b", 0.5, 0.5, 0.2606], ["Ca", "2c", 0.5, 0, 0.6561], ["Bi", "1a", 0, 0, 0.4245], ["P", "1b", 0.5, 0.5, 0.8209]]}}, "values": {"formation_energy_eV_per_atom": -0.893, "energy_above_hull_meV_per_atom": 50, "cohesive_energy_eV_per_atom": 2.95, "band_gap_eV": 1.55, "gap_is_direct": false, "least_direct_gap_eV": 1.59, "density_g_per_cm3": 3.13, "volume_Å3_per_atom": 35.27, "magnetic_order": "none", "formation_energy_with_spin_orbit_eV_per_atom": -0.883, "band_gap_with_spin_orbit_eV": 1.17, "least_direct_gap_with_spin_orbit_eV": 1.17, "dimensions_of_bonding": 3, "is_polar": true, "nearest_neighbours_Å": {"Ca–P": 2.91, "Ca–Bi": 3.16, "K–Bi": 3.39, "K–P": 3.44}, "neighbours": {"K1": "1 Bi at 3.39 Å, 4 Ca at 3.76 Å, 4 P at 3.91 Å and 4 K at 4.18 Å", "K2": "1 P at 3.44 Å, 4 Bi at 3.89 Å, 4 Ca at 4.09 Å and 4 K at 4.18 Å", "Ca": "2 P at 2.91 Å, 2 Bi at 3.16 Å, 4 Ca at 3.65 Å and 2 K at 3.76 Å", "Bi": "4 Ca at 3.16 Å and 5 K (1 at 3.39 and 4 at 3.89 Å) [1 more K at 4.57 Å]", "P": "4 Ca at 2.91 Å and 5 K (1 at 3.44 and 4 at 3.91 Å)"}, "lowest_mixture_of_other_formulas": [{"formula": "Ca3P2", "space_group": "C2/m", "share_of_atoms": 0.417, "formation_energy_eV_per_atom": -1.333, "structure_is_from": "OQMD"}, {"formula": "K3Bi", "space_group": "P6_3/mmc", "share_of_atoms": 0.333, "formation_energy_eV_per_atom": -0.507, "structure_is_from": "the Materials Project"}, {"formula": "KCaBi", "space_group": "Pnma", "share_of_atoms": 0.25, "formation_energy_eV_per_atom": -0.874, "structure_is_from": "our own calculations"}], "energy_above_that_mixture_meV_per_atom": 50}, "notes_on_the_results": {"notes": ["No moments survive from a start with parallel spins.", "The band gap is indirect, from X to Γ. The least direct gap lies at Γ."], "on_the_method": {"known_error": "On compounds with a large volume per atom in our tests, it missed measured formation enthalpies by 0.06 eV per atom and volumes by 1.7% on average. Its competing phases and elements may have used any of our builds. Put on one zero, their energies agreed within 0.13 meV per atom in nine of ten, but about one magnetic run in fifty ended in another state."}}, "run_times": {"relaxation_and_ground_state": ["The learned potential PET-MAD, first guess at the structure, which DFT may not use (6 atoms): 13 s on 4 vCPUs (AMD EPYC).", "r²SCAN+rVV10 single point, 2 runs (6 atoms): 9 s (36 k-points) and 23 s (75 k-points, spin-polarised) on 4 vCPUs (Intel Xeon).", "r²SCAN+rVV10 relaxation (6 atoms, 75 k-points, 6 steps): 23 s on 4 vCPUs (Intel Xeon).", "r²SCAN+rVV10 relaxation (6 atoms, 245 k-points, 2 steps): 7 s on 16 vCPUs (Intel Xeon).", "r²SCAN+rVV10 single point with band energies, 2 runs (6 atoms, 75 k-points): 15 s (bands at 7 k-points) and 24 s (bands at 40 k-points) on 4 vCPUs (Intel Xeon).", "r²SCAN+rVV10+SOC single point with band energies (6 atoms, 36 k-points, bands at 10 k-points): 23 s on 4 vCPUs (Intel Xeon).", "r²SCAN+rVV10+SOC single point with band energies (6 atoms, 36 k-points, with a search for the band edges over many further k-points): 14 s on 16 vCPUs (Intel Xeon).", "Together these used 14 vCPU-minutes."]}}